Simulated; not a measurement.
{"formula": "SnSO4", "space_group": "P-1", "property": "surface energy and band edges", "of": {"face": "(0 0 1)", "termination": "O, with Sn at 0.21 Å beneath it as cut"}, "method": {"name": "r²SCAN+rVV10 on a slab, with HSE06 for the band edges that are marked so", "program": "dft", "known_error": "In our tests on ten faces, ionisation energies were on average 0.4 eV off in HSE06 and 0.8 in r²SCAN, and up to 1.1 and 1.7 too low (MgO), and seven faces' affinities 0.3 and 0.4 eV off on average, and up to 0.9 and 1.2; the surface energy is untested."}, "notes": ["Layers, chains or molecules can stay where the learned potential left them, with forces under the limit, so the outer atoms' moves are unsure.", "The cut breaks no bond between nearest neighbours.", "The slab is bare and stoichiometric. A learned potential (PET-OMat) chose its cut and starting positions, from which r²SCAN+rVV10 relaxed it, with its middle held. A reconstruction may have been missed.", "The values leave out spin–orbit coupling.", "The remaining notes are on the crystal's structure and ground state.", "The gap in r²SCAN+rVV10 is typically 20 to 30% too narrow, by our tests."], "values": {"surface_energy_J_per_m2": 0.17, "cleavage_energy_meV_per_A2": 21.0, "ionisation_energy_eV": 5.81, "electron_affinity_eV": 2.05, "ionisation_energy_hse06_eV": 6.13, "electron_affinity_hse06_eV": 1.66, "gap_at_face_eV": 3.76, "tensile_surface_stress_averaged_over_directions_N_per_m": 0.2, "outer_atoms_move_out_from_slab_middle_A": {"O": -0.04}}, "structure": {"cell": {"a": 4.79, "b": 4.966, "c": 7.246, "alpha": 96.71, "beta": 100.67, "gamma": 88.03}, "sites": [["Sn", "2i", 0.2298, 0.6949, 0.6991], ["S", "2i", 0.257, 0.8122, 0.191], ["O", "2i", 0.0346, 0.1766, 0.7708], ["O", "2i", 0.2642, 0.6764, 0.9999], ["O", "2i", 0.359, 0.0962, 0.2096], ["O", "2i", 0.4431, 0.6576, 0.3305]], "relaxed_in": "r²SCAN+rVV10", "starting_structure": "a calculated one from the Materials Project", "slab": {"atoms": 36, "thickness_A": 21.2, "surface_cell": {"a": 4.79, "b": 4.97, "gamma": 92.0}}}, "ground_state": {"method": "r²SCAN+rVV10", "program": "dft", "energy_above_hull_meV_per_atom": 72, "magnetic_order": "none"}, "notes_on_the_results": {"notes": ["Another cut of this face gives 0.4 J/m².", "The remaining notes are on the crystal's structure and ground state.", "The crystal's relaxation began in space group P-1 with 24 atoms in the primitive cell, and ended within 0.03 Å of a smaller cell in that group.", "Another structure of this formula, a measured one (COD 2106908) in space group Pnma, lies 18 meV per atom below the crystal."]}, "run_times": {"this_property": ["The learned potential PET-OMat, first guess at the structure, which DFT may not use (12 atoms): 14 s on 4 vCPUs (AMD EPYC).", "The learned potential PET-OMat, screening and relaxations of candidate slabs, 3 runs (at most 128 atoms): from 81 s (1 face) to 6.9 min (14 faces) on 16 vCPUs (Intel Xeon), summing to 10 min.", "r²SCAN+rVV10 relaxation in a fixed cell, 8 runs (cell with vacuum): from 18 s (24 atoms, 16 k-points, 9 steps) to 58 s (60 atoms, 12 k-points, 12 steps) on 16 vCPUs, summing to 5.0 min.", "r²SCAN+rVV10 single point, 11 runs: from 5 s (12 atoms, 105 k-points) to 27 s (60 atoms, 15 k-points, cell with vacuum) on 16 vCPUs (AMD EPYC), summing to 2.5 min.", "r²SCAN+rVV10 single point, 4 runs: from 12 s (12 atoms, 100 k-points) to 20 s (24 atoms, 9 k-points, cell with vacuum) on 4 vCPUs (AMD EPYC), summing to 63 s.", "r²SCAN+rVV10 single point with band energies, 4 runs (cell with vacuum): from 29 s (60 atoms, 15 k-points, bands at 29 k-points) to 59 s (60 atoms, 15 k-points, bands at 22 k-points) on 16 vCPUs (AMD EPYC), summing to 2.6 min.", "r²SCAN+rVV10 single point with band energies, 2 runs (12 atoms, bands at 1 k-point): 7 s (36 k-points) and 9 s (54 k-points) on 4 vCPUs (AMD EPYC).", "HSE06 single point with band energies (12 atoms, 36 k-points, bands at 5 k-points): 15 s on 16 vCPUs (AMD EPYC).", "HSE06 single point, 4 runs (cell with vacuum): from 93 s (24 atoms, 9 k-points) to 6.3 min (36 atoms, 6 k-points) on 16 vCPUs (AMD EPYC), summing to 16 min.", "Together these used 9.7 vCPU-hours.", "These runs were for 4 cuts of its faces together."]}}